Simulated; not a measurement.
{"formula": "LaGaF6", "space_group": "R-3m", "property": "Bader charges", "method": {"name": "r²SCAN, with Bader's analysis of the density", "program": "our DFT code", "known_error": "In our tests on over 100 crystals, our DFT code's and VASP's mean charges of an element differed by 0.01 e in the median, and by about 0.3 e at most, in perchlorates, where our DFT code's match a calculation with all the electrons."}, "notes": ["A Bader charge is not an oxidation state: in a salt it's usually smaller, and in an alloy it also counts how the atoms share the space.", "Our own script averages the atoms' charges, and gives any maximum of the density on a bond between two like atoms of a non-metal or metalloid to those atoms.", "The remaining notes are on the crystal's structure and ground state.", "The gap of a halide in r²SCAN is typically 25 to 35% too narrow, by our tests."], "structure": {"cell": {"a": 6.996, "c": 6.836}, "sites": [["La", "3a", 0, 0, 0], ["Ga", "3b", 0, 0, 0.5], ["F", "18h", 0.1207, 0.8793, 0.6723]], "relaxed_in": "r²SCAN", "starting_structure": "a calculated one from the Alexandria database"}, "values": {"mean_charges_e": {"La": 2.46, "Ga": 2.2, "F": -0.78}, "mean_basin_volumes_Å3": {"La": 17.4, "Ga": 6.3, "F": 12.1}}, "ground_state": {"method": "r²SCAN", "program": "our DFT code", "energy_above_hull_meV_per_atom": 49, "magnetic_order": "none"}, "run_times": {"this_property": ["Our DFT code, r²SCAN single point with Bader charges (8 atoms, 432 k-points): 11 s on 4 vCPUs (Intel Xeon)."]}}